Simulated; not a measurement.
{"formula": "BaAg2HfS4", "space_group": "I222", "property": "electronic permittivity and Born charges", "method": {"name": "HSE06 perturbation theory, with the ions held, on the structure from r²SCAN+rVV10", "program": "dft", "known_error": "In our tests of HSE06 on 19 crystals without moments, the electronic permittivity was typically 2% from the measured one, and at worst 35% too low."}, "notes": ["The indices and the reflectance, at normal incidence, hold well below the gap and above the vibrations, and the polarisability is by Clausius and Mossotti's relation. A single permittivity is a mean over directions, and the single index and the reflectance follow from the mean electronic permittivity. The principal indices are listed lowest first, and the birefringence is their spread.", "Tensors have x along a and y in the plane of a and b, and a Born tensor is that of the atom at its site's listed position, with a row for each direction of the field.", "The structure's stability wasn't tested in HSE06.", "The values leave out spin–orbit coupling.", "The remaining notes are on the crystal's structure and ground state.", "r²SCAN+rVV10 puts Cu's and Ag's filled d levels too high, so such a compound's gap is typically 0.6 to 1.1 eV too narrow, and can close."], "caution": "Some of these results are doubtful; see the notes after them.", "structure": {"cell": {"a": 6.613, "b": 7.233, "c": 8.242}, "sites": [["Ag", "4i", 0, 0, 0.3249], ["Ba", "2b", 0.5, 0, 0], ["Hf", "2d", 0, 0.5, 0], ["S", "8k", 0.1981, 0.3025, 0.8292]], "relaxed_in": "r²SCAN+rVV10", "starting_structure": "a calculated one from the Alexandria database"}, "values": {"electronic_permittivity": 5.72, "refractive_index": 2.39, "principal_refractive_indices": [2.342, 2.404, 2.428], "birefringence": 0.087, "reflectance_below_the_gap": 0.168, "electronic_polarisability_Å3_per_formula_unit": 28.8, "electronic_permittivity_tensor": [[5.9, 0, 0], [0, 5.78, 0], [0, 0, 5.48]], "born_charges_e": [{"site": "Ag", "mean": 0.99, "tensor": [[1.09, -0.09, 0], [-0.15, 1.22, 0], [0, 0, 0.66]]}, {"site": "Ba", "mean": 2.8, "tensor": [[2.35, 0, 0], [0, 2.96, 0], [0, 0, 3.09]]}, {"site": "Hf", "mean": 3.51, "tensor": [[3.69, 0, 0], [0, 3.02, 0], [0, 0, 3.81]]}, {"site": "S", "mean": -2.07, "tensor": [[-2.05, 0.76, 0.39], [0.6, -2.11, -0.67], [0.32, -0.66, -2.05]]}]}, "ground_state": {"method": "r²SCAN+rVV10", "program": "dft", "energy_above_hull_meV_per_atom": 72, "magnetic_order": "none"}, "notes_on_the_results": {"notes": ["Where the gap without exact exchange is narrow or closed, as it is here, HSE06's electronic permittivity can be far off."]}, "run_times": {"this_property": ["HSE06 single point (8 atoms, 3×3×3 k-mesh): 23 s on 16 vCPUs (Intel Xeon).", "HSE06 DFPT permittivity and Born charges with their ground state (8 atoms, 3×3×3 k-mesh, further k-points of its own for the field's response): 1.7 min on 16 vCPUs (Intel Xeon).", "Together these used 33 vCPU-minutes."]}}